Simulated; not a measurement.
{"material": "amorphous Si₀.₇Lu₀.₃O₁.₈₅ on 4H-SiC", "family": "amorphous insulators on GaN and silicon carbide", "design": {"channel": "4H-SiC", "host": "Si", "guest": "Lu", "share": 0.3, "nitrogen": 0}, "what": "one periodic stack of amorphous Si₀.₇Lu₀.₃O₁.₈₅ and 4H-SiC(0001), with two interfaces", "formula": "Lu10C120H24O75Si144", "method": "Quenched from the melt with the learned potential PET-MAD, and partly relaxed in r²SCAN with the channel's inner planes held. The barriers use this stack's line-up, HSE06 edges for the channel, and dielectric-dependent PBE0 edges for the vibrating glass. The channel is two mirrored halves, whose backs are capped with hydrogen and face each other across a gap.", "check_against_measurements": {"summary": "Barriers for holes were compared with 18 photoemission values from three groups, mostly of simple oxides on GaN. A change of insulator within one group's values was 0.63 eV off, against 1.03 eV for predicting no change, but among the metal oxides alone it was hardly better than predicting no change. Barriers for electrons failed the same check (1.6 eV off, no better than no change), and oxynitrides, the interface's own dipole and the other properties are unchecked.", "properties": {"barrier for holes": {"bar": "missed, with an error in a change of 0.63 eV, where 0.5 was allowed and predicting no change gives 1.03", "least_change_taken_as_resolved": "0.65 eV"}}, "failed": {"barrier for electrons": "an error in a change of 1.63 eV, against a bar of 0.50 and 1.60 for predicting no change"}}, "known_limit": "Against 12 measured cases on GaN and SiC, ten of this method's conduction edges were within about 0.8 eV, as often high as low. MgO's was about 3 eV too low, and that of an oxide of Al and Ti 1.5 eV too high. So a change in the barrier for electrons between insulators was no better than predicting none.", "caveats": ["By our own rule, a cell is partly crystallised if its cations' strongest Bragg peak is over half a perfect crystal's. Glassy ones have 0.15 to 0.4 of it, and some lie between.", "The hybrid's gaps of these glasses can miss those of real films by about 2 eV either way. Silica's is 9.9 eV against a measured 8.9 (Afanas'ev and Stesmans, 2000), and MgO's barriers on GaN are 2.3 eV for holes and 0.1 for electrons, against a measured 1.2 and 2.8 (Supardan and colleagues, 2019)."], "against_photoemission": "This very pair wasn't compared. In the check's SiO₂ on 4H-SiC, the insulator's conduction edge over the channel's valence edge is 0.13 eV above one group's measured value, and the barrier for holes is 0.88 eV above one group's measured value. This design may miss by another amount.", "quench_ps": 13.8, "partly_crystallised": false, "strongest_bragg_peak_of_the_cations": 0.207, "barriers_ev": {"electrons": 1.77, "holes": 3.027}, "r2scan_gap_at_one_k_point_ev": 2.688, "largest_force_left_ev_angstrom": 0.049, "structure_from_learned_potential": {"lattice_angstrom": [[9.228, 5.328, 0.0], [-9.228, 5.328, 0.0], [0.0, 0.0, 44.837]], "sites_fractional": [["Si", 0.003, 0.5058, 0.6102], ["Si", 0.167, 0.8351, 0.609], ["Si", 0.0029, 0.997, 0.6143], ["Si", 0.1656, 0.3282, 0.6128], ["Si", 0.3325, 0.6678, 0.6099], ["Si", 0.3347, 0.1676, 0.6109], ["Si", 0.4981, 0.5023, 0.61], ["Si", 0.67, 0.8341, 0.612], ["Si", 0.4979, 0.9966, 0.6095], ["Si", 0.6612, 0.3312, 0.6095], ["Si", 0.8311, 0.6594, 0.6117], ["Si", 0.834, 0.1733, 0.6143], ["C", 0.1682, 0.6691, 0.5955], ["C", 0.334, 0.0021, 0.5959], ["C", 0.1667, 0.1645, 0.5979], ["C", 0.329, 0.4985, 0.5977], ["C", 0.5025, 0.8319, 0.5966], ["C", 0.4976, 0.3351, 0.5961], ["C", 0.6683, 0.667, 0.5975], ["C", 0.8367, 0.0049, 0.5999], ["C", 0.666, 0.1651, 0.5978], ["C", 0.8314, 0.4957, 0.5965], ["C", 0.9968, 0.8294, 0.5977], ["C", 0.0016, 0.335, 0.5988], ["Si", 0.1668, 0.667, 0.5543], ["Si", 0.3333, 0.0006, 0.5544], ["Si", 0.1664, 0.166, 0.5556], ["Si", 0.3319, 0.4993, 0.5552], ["Si", 0.5007, 0.833, 0.5548], ["Si", 0.4993, 0.3336, 0.5545], ["Si", 0.6674, 0.667, 0.5552], ["Si", 0.8342, 0.0015, 0.5564], ["Si", 0.6671, 0.1661, 0.5552], ["Si", 0.833, 0.4995, 0.5547], ["Si", 0.999, 0.8327, 0.5554], ["Si", 0.0002, 0.3331, 0.5558], ["C", 0.1667, 0.5, 0.5411], ["C", 0.3333, 0.8333, 0.5411], ["C", 0.1667, 1.0, 0.5411], ["C", 0.3333, 0.3333, 0.5411], ["C", 0.5, 0.6667, 0.5411], ["C", 0.5, 0.1667, 0.5411], ["C", 0.6667, 0.5, 0.5411], ["C", 0.8333, 0.8333, 0.5411], ["C", 0.6667, 1.0, 0.5411], ["C", 0.8333, 0.3333, 0.5411], ["C", 0.0, 0.6667, 0.5411], ["C", 0.0, 0.1667, 0.5411], ["Si", 0.1667, 0.5, 0.4989], ["Si", 0.3333, 0.8333, 0.4989], ["Si", 0.1667, 1.0, 0.4989], ["Si", 0.3333, 0.3333, 0.4989], ["Si", 0.5, 0.6667, 0.4989], ["Si", 0.5, 0.1667, 0.4989], ["Si", 0.6667, 0.5, 0.4989], ["Si", 0.8333, 0.8333, 0.4989], ["Si", 0.6667, 1.0, 0.4989], ["Si", 0.8333, 0.3333, 0.4989], ["Si", 0.0, 0.6667, 0.4989], ["Si", 0.0, 0.1667, 0.4989], ["C", 0.1667, 0.6667, 0.4848], ["C", 0.3333, 0.0, 0.4848], ["C", 0.1667, 0.1667, 0.4848], ["C", 0.3333, 0.5, 0.4848], ["C", 0.5, 0.8333, 0.4848], ["C", 0.5, 0.3333, 0.4848], ["C", 0.6667, 0.6667, 0.4848], ["C", 0.8333, 0.0, 0.4848], ["C", 0.6667, 0.1667, 0.4848], ["C", 0.8333, 0.5, 0.4848], ["C", 0.0, 0.8333, 0.4848], ["C", 0.0, 0.3333, 0.4848], ["Si", 0.1667, 0.6667, 0.4427], ["Si", 0.3333, 0.0, 0.4427], ["Si", 0.1667, 0.1667, 0.4427], ["Si", 0.3333, 0.5, 0.4427], ["Si", 0.5, 0.8333, 0.4427], ["Si", 0.5, 0.3333, 0.4427], ["Si", 0.6667, 0.6667, 0.4427], ["Si", 0.8333, 0.0, 0.4427], ["Si", 0.6667, 0.1667, 0.4427], ["Si", 0.8333, 0.5, 0.4427], ["Si", 0.0, 0.8333, 0.4427], ["Si", 0.0, 0.3333, 0.4427], ["C", 1.0, 0.5, 0.4288], ["C", 0.1667, 0.8333, 0.4288], ["C", 0.0, 0.0, 0.4288], ["C", 0.1667, 0.3333, 0.4288], ["C", 0.3333, 0.6667, 0.4288], ["C", 0.3333, 0.1667, 0.4288], ["C", 0.5, 0.5, 0.4288], ["C", 0.6667, 0.8333, 0.4288], ["C", 0.5, 1.0, 0.4288], ["C", 0.6667, 0.3333, 0.4288], ["C", 0.8333, 0.6667, 0.4288], ["C", 0.8333, 0.1667, 0.4288], ["Si", 1.0, 0.5, 0.3866], ["Si", 0.1667, 0.8333, 0.3866], ["Si", 0.0, 0.0, 0.3866], ["Si", 0.1667, 0.3333, 0.3866], ["Si", 0.3333, 0.6667, 0.3866], ["Si", 0.3333, 0.1667, 0.3866], ["Si", 0.5, 0.5, 0.3866], ["Si", 0.6667, 0.8333, 0.3866], ["Si", 0.5, 1.0, 0.3866], ["Si", 0.6667, 0.3333, 0.3866], ["Si", 0.8333, 0.6667, 0.3866], ["Si", 0.8333, 0.1667, 0.3866], ["C", 0.1667, 0.6667, 0.3725], ["C", 0.3333, 0.0, 0.3725], ["C", 0.1667, 0.1667, 0.3725], ["C", 0.3333, 0.5, 0.3725], ["C", 0.5, 0.8333, 0.3725], ["C", 0.5, 0.3333, 0.3725], ["C", 0.6667, 0.6667, 0.3725], ["C", 0.8333, 0.0, 0.3725], ["C", 0.6667, 0.1667, 0.3725], ["C", 0.8333, 0.5, 0.3725], ["C", 0.0, 0.8333, 0.3725], ["C", 0.0, 0.3333, 0.3725], ["H", 0.1667, 0.6667, 0.3486], ["H", 0.3333, 0.0, 0.3486], ["H", 0.1667, 0.1667, 0.3486], ["H", 0.3333, 0.5, 0.3486], ["H", 0.5, 0.8333, 0.3486], ["H", 0.5, 0.3333, 0.3486], ["H", 0.6667, 0.6667, 0.3486], ["H", 0.8333, 0.0, 0.3486], ["H", 0.6667, 0.1667, 0.3486], ["H", 0.8333, 0.5, 0.3486], ["H", 0.0, 0.8333, 0.3486], ["H", 0.0, 0.3333, 0.3486], ["Si", 0.0016, 0.5084, 0.0008], ["Si", 0.165, 0.8364, 0.0005], ["Si", 0.0009, 0.0054, 0.0015], ["Si", 0.1689, 0.3371, 0.0012], ["Si", 0.3357, 0.6698, 0.9995], ["Si", 0.3293, 0.1705, 0.0011], ["Si", 0.5024, 0.5022, 0.0003], ["Si", 0.6701, 0.8415, 0.9998], ["Si", 0.5, 0.009, 0.9988], ["Si", 0.6661, 0.3347, 0.0004], ["Si", 0.833, 0.6709, 0.0008], ["Si", 0.8332, 0.1703, 0.9997], ["C", 0.1696, 0.6713, 0.0142], ["C", 0.3316, 0.0033, 0.0133], ["C", 0.1659, 0.1713, 0.0158], ["C", 0.3346, 0.5031, 0.0141], ["C", 0.5, 0.8398, 0.0128], ["C", 0.4995, 0.3341, 0.0142], ["C", 0.6678, 0.6714, 0.0141], ["C", 0.8352, 0.006, 0.0143], ["C", 0.6674, 0.1693, 0.0142], ["C", 0.8326, 0.5027, 0.014], ["C", 0.9995, 0.8371, 0.0146], ["C", 0.0012, 0.3392, 0.0129], ["Si", 0.1676, 0.6675, 0.0563], ["Si", 0.3331, 0.0003, 0.056], ["Si", 0.1667, 0.1676, 0.0571], ["Si", 0.3336, 0.5005, 0.0562], ["Si", 0.4998, 0.8347, 0.0555], ["Si", 0.4999, 0.3334, 0.0563], ["Si", 0.667, 0.6676, 0.0561], ["Si", 0.8334, 0.0009, 0.0563], ["Si", 0.6666, 0.1666, 0.0562], ["Si", 0.833, 0.5002, 0.0563], ["Si", 0.9998, 0.834, 0.0565], ["Si", 0.0001, 0.3343, 0.056], ["C", 0.1667, 0.5, 0.0701], ["C", 0.3333, 0.8333, 0.0701], ["C", 0.1667, 1.0, 0.0701], ["C", 0.3333, 0.3333, 0.0701], ["C", 0.5, 0.6667, 0.0701], ["C", 0.5, 0.1667, 0.0701], ["C", 0.6667, 0.5, 0.0701], ["C", 0.8333, 0.8333, 0.0701], ["C", 0.6667, 1.0, 0.0701], ["C", 0.8333, 0.3333, 0.0701], ["C", 0.0, 0.6667, 0.0701], ["C", 0.0, 0.1667, 0.0701], ["Si", 0.1667, 0.5, 0.1123], ["Si", 0.3333, 0.8333, 0.1123], ["Si", 0.1667, 1.0, 0.1123], ["Si", 0.3333, 0.3333, 0.1123], ["Si", 0.5, 0.6667, 0.1123], ["Si", 0.5, 0.1667, 0.1123], ["Si", 0.6667, 0.5, 0.1123], ["Si", 0.8333, 0.8333, 0.1123], ["Si", 0.6667, 1.0, 0.1123], ["Si", 0.8333, 0.3333, 0.1123], ["Si", 0.0, 0.6667, 0.1123], ["Si", 0.0, 0.1667, 0.1123], ["C", 0.1667, 0.6667, 0.1264], ["C", 0.3333, 0.0, 0.1264], ["C", 0.1667, 0.1667, 0.1264], ["C", 0.3333, 0.5, 0.1264], ["C", 0.5, 0.8333, 0.1264], ["C", 0.5, 0.3333, 0.1264], ["C", 0.6667, 0.6667, 0.1264], ["C", 0.8333, 0.0, 0.1264], ["C", 0.6667, 0.1667, 0.1264], ["C", 0.8333, 0.5, 0.1264], ["C", 0.0, 0.8333, 0.1264], ["C", 0.0, 0.3333, 0.1264], ["Si", 0.1667, 0.6667, 0.1685], ["Si", 0.3333, 0.0, 0.1685], ["Si", 0.1667, 0.1667, 0.1685], ["Si", 0.3333, 0.5, 0.1685], ["Si", 0.5, 0.8333, 0.1685], ["Si", 0.5, 0.3333, 0.1685], ["Si", 0.6667, 0.6667, 0.1685], ["Si", 0.8333, 0.0, 0.1685], ["Si", 0.6667, 0.1667, 0.1685], ["Si", 0.8333, 0.5, 0.1685], ["Si", 0.0, 0.8333, 0.1685], ["Si", 0.0, 0.3333, 0.1685], ["C", 1.0, 0.5, 0.1824], ["C", 0.1667, 0.8333, 0.1824], ["C", 0.0, 0.0, 0.1824], ["C", 0.1667, 0.3333, 0.1824], ["C", 0.3333, 0.6667, 0.1824], ["C", 0.3333, 0.1667, 0.1824], ["C", 0.5, 0.5, 0.1824], ["C", 0.6667, 0.8333, 0.1824], ["C", 0.5, 1.0, 0.1824], ["C", 0.6667, 0.3333, 0.1824], ["C", 0.8333, 0.6667, 0.1824], ["C", 0.8333, 0.1667, 0.1824], ["Si", 1.0, 0.5, 0.2246], ["Si", 0.1667, 0.8333, 0.2246], ["Si", 0.0, 0.0, 0.2246], ["Si", 0.1667, 0.3333, 0.2246], ["Si", 0.3333, 0.6667, 0.2246], ["Si", 0.3333, 0.1667, 0.2246], ["Si", 0.5, 0.5, 0.2246], ["Si", 0.6667, 0.8333, 0.2246], ["Si", 0.5, 1.0, 0.2246], ["Si", 0.6667, 0.3333, 0.2246], ["Si", 0.8333, 0.6667, 0.2246], ["Si", 0.8333, 0.1667, 0.2246], ["C", 0.1667, 0.6667, 0.2387], ["C", 0.3333, 0.0, 0.2387], ["C", 0.1667, 0.1667, 0.2387], ["C", 0.3333, 0.5, 0.2387], ["C", 0.5, 0.8333, 0.2387], ["C", 0.5, 0.3333, 0.2387], ["C", 0.6667, 0.6667, 0.2387], ["C", 0.8333, 0.0, 0.2387], ["C", 0.6667, 0.1667, 0.2387], ["C", 0.8333, 0.5, 0.2387], ["C", 0.0, 0.8333, 0.2387], ["C", 0.0, 0.3333, 0.2387], ["H", 0.1667, 0.6667, 0.2626], ["H", 0.3333, 0.0, 0.2626], ["H", 0.1667, 0.1667, 0.2626], ["H", 0.3333, 0.5, 0.2626], ["H", 0.5, 0.8333, 0.2626], ["H", 0.5, 0.3333, 0.2626], ["H", 0.6667, 0.6667, 0.2626], ["H", 0.8333, 0.0, 0.2626], ["H", 0.6667, 0.1667, 0.2626], ["H", 0.8333, 0.5, 0.2626], ["H", 0.0, 0.8333, 0.2626], ["H", 0.0, 0.3333, 0.2626], ["O", 0.1959, 0.8064, 0.8448], ["O", 0.4606, 0.779, 0.8673], ["O", 0.3165, 0.4914, 0.8523], ["Lu", 0.4882, 0.9335, 0.8359], ["Si", 0.6847, 0.8215, 0.6841], ["Si", 0.919, 0.5773, 0.6695], ["O", 0.027, 0.3386, 0.6942], ["O", 0.002, 0.7047, 0.6922], ["Lu", 0.7336, 0.5664, 0.8232], ["Lu", 0.2921, 0.9036, 0.7657], ["Si", 0.8634, 0.2843, 0.6832], ["O", 0.6704, 0.1613, 0.8401], ["O", 0.1809, 0.5919, 0.8846], ["O", 0.3043, 0.1714, 0.9647], ["O", 0.487, 0.5072, 0.6458], ["O", 0.9024, 0.7379, 0.8475], ["O", 0.9526, 0.9442, 0.8802], ["O", 0.3287, 0.6886, 0.6465], ["O", 0.6801, 0.1757, 0.9174], ["Si", 0.6044, 0.1545, 0.7196], ["Si", 0.4714, 0.7372, 0.7706], ["O", 0.3363, 0.3521, 0.8089], ["O", 0.6371, 0.3197, 0.6454], ["Lu", 0.8546, 0.9084, 0.7708], ["Lu", 0.0705, 0.2091, 0.8181], ["Lu", 0.0324, 0.9152, 0.6933], ["O", 0.7573, 0.1745, 0.7092], ["O", 0.4756, 0.2209, 0.9178], ["O", 0.9398, 0.8216, 0.7393], ["O", 0.0206, 0.0284, 0.9652], ["O", 0.3695, 0.736, 0.7419], ["O", 0.0016, 0.6695, 0.9147], ["Si", 0.4382, 0.4679, 0.8366], ["Si", 0.2573, 0.9745, 0.8373], ["Si", 0.4434, 0.8507, 0.7154], ["O", 0.1632, 0.3095, 0.6492], ["O", 0.0934, 0.7238, 0.7695], ["O", 0.1459, 0.1816, 0.7062], ["Si", 0.1627, 0.3199, 0.6854], ["Lu", 0.0226, 0.64, 0.8693], ["O", 0.4244, 0.8137, 0.7957], ["O", 0.8605, 0.0751, 0.911], ["O", 0.5095, 0.145, 0.6912], ["O", 0.1885, 0.8407, 0.6455], ["O", 0.407, 0.5647, 0.7727], ["Si", 0.3263, 0.8322, 0.6586], ["O", 0.89, 0.9703, 0.8203], ["O", 0.1426, 0.1659, 0.9153], ["O", 0.6732, 0.8273, 0.648], ["Si", 0.5655, 0.1873, 0.9413], ["O", 0.0113, 0.5385, 0.9639], ["O", 0.0608, 0.1237, 0.7667], ["O", 0.8264, 0.6306, 0.6478], ["O", 0.4989, 0.0403, 0.9625], ["O", 0.9633, 0.3489, 0.917], ["O", 0.5039, 0.3733, 0.6908], ["Si", 0.9386, 0.6967, 0.7597], ["O", 0.3734, 0.5629, 0.9075], ["O", 0.5077, 0.5049, 0.9646], ["O", 0.5678, 0.6166, 0.824], ["O", 0.5732, 0.873, 0.6956], ["Si", 0.0038, 0.1071, 0.8919], ["O", 0.221, 0.0269, 0.7373], ["O", 0.1421, 0.8188, 0.964], ["Si", 0.1618, 0.168, 0.9505], ["O", 0.1313, 0.0174, 0.8358], ["O", 0.3542, 0.176, 0.6478], ["O", 0.5244, 0.3957, 0.8528], ["Si", 0.6957, 0.4022, 0.7654], ["Si", 0.4143, 0.4206, 0.776], ["O", 0.4996, 0.9985, 0.7358], ["O", 0.3289, 0.307, 0.7505], ["O", 0.0117, 0.5335, 0.646], ["O", 0.0516, 0.2118, 0.8639], ["Si", 0.8375, 0.1961, 0.9275], ["O", 0.7418, 0.3725, 0.7984], ["O", 0.6605, 0.3234, 0.9641], ["O", 0.3461, 0.0146, 0.8061], ["O", 0.8532, 0.6717, 0.9641], ["O", 0.1668, 0.3204, 0.9634], ["O", 0.6742, 0.8485, 0.9641], ["O", 0.8379, 0.9166, 0.6984], ["Si", 0.9568, 0.9089, 0.8453], ["O", 0.3376, 0.6566, 0.9628], ["O", 0.0195, 0.9875, 0.6493], ["O", 0.3909, 0.0554, 0.8609], ["O", 0.4735, 0.973, 0.6458], ["Lu", 0.5671, 0.2459, 0.8757], ["O", 0.9389, 0.3001, 0.814], ["Si", 0.4774, 0.5045, 0.6816], ["Si", 0.9975, 0.6799, 0.9495], ["Lu", 0.5292, 0.6716, 0.94], ["O", 0.3131, 0.8322, 0.6943], ["O", 0.831, 0.4182, 0.686], ["Si", 0.8043, 0.3098, 0.8261], ["O", 0.3171, 0.4623, 0.6937], ["O", 0.8325, 0.1745, 0.9636], ["O", 0.6389, 0.8302, 0.7631], ["O", 0.833, 0.2001, 0.6509], ["O", 0.6032, 0.6523, 0.6952], ["O", 0.8321, 0.5286, 0.7487], ["O", 0.8319, 0.4403, 0.8504], ["Lu", 0.1629, 0.5066, 0.9299], ["Si", 0.1855, 0.156, 0.7415], ["O", 0.5808, 0.4519, 0.7769], ["Si", 0.5007, 0.2546, 0.6681], ["Si", 0.34, 0.6179, 0.876], ["O", 0.6138, 0.2618, 0.7455], ["O", 0.8505, 0.714, 0.7885]]}, "structure_after_r2scan": {"lattice_angstrom": [[9.228, 5.328, 0.0], [-9.228, 5.328, 0.0], [0.0, 0.0, 44.837]], "sites_fractional": [["Si", 0.0024, 0.5024, 0.6098], ["Si", 0.1663, 0.8327, 0.6089], ["Si", 0.0026, 0.9945, 0.6141], ["Si", 0.1649, 0.3257, 0.6126], ["Si", 0.3322, 0.6651, 0.6096], ["Si", 0.3344, 0.1652, 0.6107], ["Si", 0.4976, 0.4995, 0.61], ["Si", 0.6699, 0.8309, 0.6116], ["Si", 0.4973, 0.9938, 0.6094], ["Si", 0.6605, 0.3281, 0.6095], ["Si", 0.8313, 0.6568, 0.6116], ["Si", 0.8333, 0.1701, 0.6138], ["C", 0.1676, 0.6667, 0.5955], ["C", 0.3334, 0.9999, 0.5959], ["C", 0.1664, 0.1625, 0.5979], ["C", 0.3289, 0.4961, 0.5976], ["C", 0.5027, 0.8298, 0.5966], ["C", 0.4976, 0.3331, 0.5961], ["C", 0.668, 0.6641, 0.5975], ["C", 0.8361, 0.0023, 0.5998], ["C", 0.6654, 0.1627, 0.5977], ["C", 0.8308, 0.4931, 0.5965], ["C", 0.9964, 0.8271, 0.5976], ["C", 0.0012, 0.3324, 0.5986], ["Si", 0.1667, 0.6666, 0.5543], ["Si", 0.3332, 0.0004, 0.5545], ["Si", 0.1664, 0.1657, 0.5556], ["Si", 0.3318, 0.4989, 0.5552], ["Si", 0.5009, 0.8327, 0.5548], ["Si", 0.4992, 0.3333, 0.5546], ["Si", 0.6673, 0.6663, 0.5552], ["Si", 0.8343, 0.0011, 0.5564], ["Si", 0.6668, 0.1656, 0.5552], ["Si", 0.8327, 0.4989, 0.5548], ["Si", 0.9989, 0.8322, 0.5554], ["Si", 0.0002, 0.3327, 0.5557], ["C", 0.1667, 0.5, 0.5411], ["C", 0.3333, 0.8333, 0.5411], ["C", 0.1667, 1.0, 0.5411], ["C", 0.3333, 0.3333, 0.5411], ["C", 0.5, 0.6667, 0.5411], ["C", 0.5, 0.1667, 0.5411], ["C", 0.6667, 0.5, 0.5411], ["C", 0.8333, 0.8333, 0.5411], ["C", 0.6667, 1.0, 0.5411], ["C", 0.8333, 0.3333, 0.5411], ["C", 0.0, 0.6667, 0.5411], ["C", 0.0, 0.1667, 0.5411], ["Si", 0.1667, 0.5, 0.4989], ["Si", 0.3333, 0.8333, 0.4989], ["Si", 0.1667, 1.0, 0.4989], ["Si", 0.3333, 0.3333, 0.4989], ["Si", 0.5, 0.6667, 0.4989], ["Si", 0.5, 0.1667, 0.4989], ["Si", 0.6667, 0.5, 0.4989], ["Si", 0.8333, 0.8333, 0.4989], ["Si", 0.6667, 1.0, 0.4989], ["Si", 0.8333, 0.3333, 0.4989], ["Si", 0.0, 0.6667, 0.4989], ["Si", 0.0, 0.1667, 0.4989], ["C", 0.1667, 0.6667, 0.4848], ["C", 0.3333, 0.0, 0.4848], ["C", 0.1667, 0.1667, 0.4848], ["C", 0.3333, 0.5, 0.4848], ["C", 0.5, 0.8333, 0.4848], ["C", 0.5, 0.3333, 0.4848], ["C", 0.6667, 0.6667, 0.4848], ["C", 0.8333, 0.0, 0.4848], ["C", 0.6667, 0.1667, 0.4848], ["C", 0.8333, 0.5, 0.4848], ["C", 0.0, 0.8333, 0.4848], ["C", 0.0, 0.3333, 0.4848], ["Si", 0.1667, 0.6667, 0.4427], ["Si", 0.3333, 0.0, 0.4427], ["Si", 0.1667, 0.1667, 0.4427], ["Si", 0.3333, 0.5, 0.4427], ["Si", 0.5, 0.8333, 0.4427], ["Si", 0.5, 0.3333, 0.4427], ["Si", 0.6667, 0.6667, 0.4427], ["Si", 0.8333, 0.0, 0.4427], ["Si", 0.6667, 0.1667, 0.4427], ["Si", 0.8333, 0.5, 0.4427], ["Si", 0.0, 0.8333, 0.4427], ["Si", 0.0, 0.3333, 0.4427], ["C", 1.0, 0.5, 0.4288], ["C", 0.1667, 0.8333, 0.4288], ["C", 0.0, 0.0, 0.4288], ["C", 0.1667, 0.3333, 0.4288], ["C", 0.3333, 0.6667, 0.4288], ["C", 0.3333, 0.1667, 0.4288], ["C", 0.5, 0.5, 0.4288], ["C", 0.6667, 0.8333, 0.4288], ["C", 0.5, 1.0, 0.4288], ["C", 0.6667, 0.3333, 0.4288], ["C", 0.8333, 0.6667, 0.4288], ["C", 0.8333, 0.1667, 0.4288], ["Si", 1.0, 0.5, 0.3866], ["Si", 0.1667, 0.8333, 0.3866], ["Si", 0.0, 0.0, 0.3866], ["Si", 0.1667, 0.3333, 0.3866], ["Si", 0.3333, 0.6667, 0.3866], ["Si", 0.3333, 0.1667, 0.3866], ["Si", 0.5, 0.5, 0.3866], ["Si", 0.6667, 0.8333, 0.3866], ["Si", 0.5, 1.0, 0.3866], ["Si", 0.6667, 0.3333, 0.3866], ["Si", 0.8333, 0.6667, 0.3866], ["Si", 0.8333, 0.1667, 0.3866], ["C", 0.1667, 0.6667, 0.3725], ["C", 0.3333, 0.0, 0.3725], ["C", 0.1667, 0.1667, 0.3725], ["C", 0.3333, 0.5, 0.3725], ["C", 0.5, 0.8333, 0.3725], ["C", 0.5, 0.3333, 0.3725], ["C", 0.6667, 0.6667, 0.3725], ["C", 0.8333, 0.0, 0.3725], ["C", 0.6667, 0.1667, 0.3725], ["C", 0.8333, 0.5, 0.3725], ["C", 0.0, 0.8333, 0.3725], ["C", 0.0, 0.3333, 0.3725], ["H", 0.1667, 0.6667, 0.3486], ["H", 0.3333, 0.0, 0.3486], ["H", 0.1667, 0.1667, 0.3486], ["H", 0.3333, 0.5, 0.3486], ["H", 0.5, 0.8333, 0.3486], ["H", 0.5, 0.3333, 0.3486], ["H", 0.6667, 0.6667, 0.3486], ["H", 0.8333, 0.0, 0.3486], ["H", 0.6667, 0.1667, 0.3486], ["H", 0.8333, 0.5, 0.3486], ["H", 0.0, 0.8333, 0.3486], ["H", 0.0, 0.3333, 0.3486], ["Si", 0.0012, 0.5053, 0.0014], ["Si", 0.1652, 0.8348, 0.0006], ["Si", 0.0005, 0.0038, 0.0014], ["Si", 0.1684, 0.3354, 0.0009], ["Si", 0.3348, 0.6679, 0.9995], ["Si", 0.3292, 0.1692, 0.0009], ["Si", 0.5022, 0.5007, 0.0002], ["Si", 0.6699, 0.8399, 0.9997], ["Si", 0.4999, 0.0065, 0.9989], ["Si", 0.6648, 0.3322, 0.0001], ["Si", 0.8336, 0.6691, 0.0004], ["Si", 0.8329, 0.1683, 0.9998], ["C", 0.1692, 0.6698, 0.0144], ["C", 0.3317, 0.0021, 0.0133], ["C", 0.1659, 0.1698, 0.0157], ["C", 0.3344, 0.5015, 0.014], ["C", 0.4997, 0.8379, 0.0128], ["C", 0.4994, 0.333, 0.014], ["C", 0.6684, 0.67, 0.0138], ["C", 0.8349, 0.0042, 0.0143], ["C", 0.6673, 0.1679, 0.0141], ["C", 0.8316, 0.5004, 0.0138], ["C", 0.9994, 0.8358, 0.0144], ["C", 0.0009, 0.3369, 0.013], ["Si", 0.1677, 0.6674, 0.0563], ["Si", 0.333, 0.0, 0.0559], ["Si", 0.1666, 0.1674, 0.0569], ["Si", 0.3334, 0.5001, 0.0561], ["Si", 0.4997, 0.8343, 0.0555], ["Si", 0.4997, 0.3331, 0.0561], ["Si", 0.6673, 0.6673, 0.0559], ["Si", 0.8333, 0.0005, 0.0562], ["Si", 0.6666, 0.1663, 0.0561], ["Si", 0.8324, 0.4997, 0.0562], ["Si", 0.9996, 0.8337, 0.0563], ["Si", 0.0002, 0.3339, 0.056], ["C", 0.1667, 0.5, 0.0701], ["C", 0.3333, 0.8333, 0.0701], ["C", 0.1667, 1.0, 0.0701], ["C", 0.3333, 0.3333, 0.0701], ["C", 0.5, 0.6667, 0.0701], ["C", 0.5, 0.1667, 0.0701], ["C", 0.6667, 0.5, 0.0701], ["C", 0.8333, 0.8333, 0.0701], ["C", 0.6667, 1.0, 0.0701], ["C", 0.8333, 0.3333, 0.0701], ["C", 0.0, 0.6667, 0.0701], ["C", 0.0, 0.1667, 0.0701], ["Si", 0.1667, 0.5, 0.1123], ["Si", 0.3333, 0.8333, 0.1123], ["Si", 0.1667, 1.0, 0.1123], ["Si", 0.3333, 0.3333, 0.1123], ["Si", 0.5, 0.6667, 0.1123], ["Si", 0.5, 0.1667, 0.1123], ["Si", 0.6667, 0.5, 0.1123], ["Si", 0.8333, 0.8333, 0.1123], ["Si", 0.6667, 1.0, 0.1123], ["Si", 0.8333, 0.3333, 0.1123], ["Si", 0.0, 0.6667, 0.1123], ["Si", 0.0, 0.1667, 0.1123], ["C", 0.1667, 0.6667, 0.1264], ["C", 0.3333, 0.0, 0.1264], ["C", 0.1667, 0.1667, 0.1264], ["C", 0.3333, 0.5, 0.1264], ["C", 0.5, 0.8333, 0.1264], ["C", 0.5, 0.3333, 0.1264], ["C", 0.6667, 0.6667, 0.1264], ["C", 0.8333, 0.0, 0.1264], ["C", 0.6667, 0.1667, 0.1264], ["C", 0.8333, 0.5, 0.1264], ["C", 0.0, 0.8333, 0.1264], ["C", 0.0, 0.3333, 0.1264], ["Si", 0.1667, 0.6667, 0.1685], ["Si", 0.3333, 0.0, 0.1685], ["Si", 0.1667, 0.1667, 0.1685], ["Si", 0.3333, 0.5, 0.1685], ["Si", 0.5, 0.8333, 0.1685], ["Si", 0.5, 0.3333, 0.1685], ["Si", 0.6667, 0.6667, 0.1685], ["Si", 0.8333, 0.0, 0.1685], ["Si", 0.6667, 0.1667, 0.1685], ["Si", 0.8333, 0.5, 0.1685], ["Si", 0.0, 0.8333, 0.1685], ["Si", 0.0, 0.3333, 0.1685], ["C", 1.0, 0.5, 0.1824], ["C", 0.1667, 0.8333, 0.1824], ["C", 0.0, 0.0, 0.1824], ["C", 0.1667, 0.3333, 0.1824], ["C", 0.3333, 0.6667, 0.1824], ["C", 0.3333, 0.1667, 0.1824], ["C", 0.5, 0.5, 0.1824], ["C", 0.6667, 0.8333, 0.1824], ["C", 0.5, 1.0, 0.1824], ["C", 0.6667, 0.3333, 0.1824], ["C", 0.8333, 0.6667, 0.1824], ["C", 0.8333, 0.1667, 0.1824], ["Si", 1.0, 0.5, 0.2246], ["Si", 0.1667, 0.8333, 0.2246], ["Si", 0.0, 0.0, 0.2246], ["Si", 0.1667, 0.3333, 0.2246], ["Si", 0.3333, 0.6667, 0.2246], ["Si", 0.3333, 0.1667, 0.2246], ["Si", 0.5, 0.5, 0.2246], ["Si", 0.6667, 0.8333, 0.2246], ["Si", 0.5, 1.0, 0.2246], ["Si", 0.6667, 0.3333, 0.2246], ["Si", 0.8333, 0.6667, 0.2246], ["Si", 0.8333, 0.1667, 0.2246], ["C", 0.1667, 0.6667, 0.2387], ["C", 0.3333, 0.0, 0.2387], ["C", 0.1667, 0.1667, 0.2387], ["C", 0.3333, 0.5, 0.2387], ["C", 0.5, 0.8333, 0.2387], ["C", 0.5, 0.3333, 0.2387], ["C", 0.6667, 0.6667, 0.2387], ["C", 0.8333, 0.0, 0.2387], ["C", 0.6667, 0.1667, 0.2387], ["C", 0.8333, 0.5, 0.2387], ["C", 0.0, 0.8333, 0.2387], ["C", 0.0, 0.3333, 0.2387], ["H", 0.1667, 0.6667, 0.2626], ["H", 0.3333, 0.0, 0.2626], ["H", 0.1667, 0.1667, 0.2626], ["H", 0.3333, 0.5, 0.2626], ["H", 0.5, 0.8333, 0.2626], ["H", 0.5, 0.3333, 0.2626], ["H", 0.6667, 0.6667, 0.2626], ["H", 0.8333, 0.0, 0.2626], ["H", 0.6667, 0.1667, 0.2626], ["H", 0.8333, 0.5, 0.2626], ["H", 0.0, 0.8333, 0.2626], ["H", 0.0, 0.3333, 0.2626], ["O", 0.1848, 0.7829, 0.8429], ["O", 0.4542, 0.7573, 0.8635], ["O", 0.3169, 0.4651, 0.8535], ["Lu", 0.4863, 0.9158, 0.8329], ["Si", 0.6855, 0.8139, 0.6833], ["Si", 0.9181, 0.5688, 0.6691], ["O", 0.024, 0.3298, 0.6944], ["O", 0.004, 0.6937, 0.6922], ["Lu", 0.7348, 0.5489, 0.8226], ["Lu", 0.2883, 0.8871, 0.7636], ["Si", 0.8611, 0.2765, 0.6828], ["O", 0.6679, 0.1432, 0.8383], ["O", 0.1763, 0.571, 0.8815], ["O", 0.3045, 0.1698, 0.9644], ["O", 0.4855, 0.5011, 0.6459], ["O", 0.8951, 0.721, 0.8487], ["O", 0.9481, 0.9315, 0.881], ["O", 0.3279, 0.6841, 0.6462], ["O", 0.6817, 0.1706, 0.9176], ["Si", 0.5988, 0.14, 0.719], ["Si", 0.4684, 0.7169, 0.7689], ["O", 0.3356, 0.3321, 0.8087], ["O", 0.6352, 0.3134, 0.6455], ["Lu", 0.8549, 0.8881, 0.7707], ["Lu", 0.0694, 0.1908, 0.8173], ["Lu", 0.0321, 0.9038, 0.6924], ["O", 0.7533, 0.1652, 0.7086], ["O", 0.4714, 0.2038, 0.9167], ["O", 0.9342, 0.8016, 0.7384], ["O", 0.0204, 0.0267, 0.965], ["O", 0.3745, 0.7143, 0.739], ["O", 0.0164, 0.6571, 0.9154], ["Si", 0.438, 0.4448, 0.8368], ["Si", 0.2515, 0.9521, 0.8365], ["Si", 0.4439, 0.8366, 0.714], ["O", 0.1609, 0.3048, 0.649], ["O", 0.0941, 0.702, 0.7654], ["O", 0.1442, 0.174, 0.7058], ["Si", 0.1602, 0.3128, 0.6851], ["Lu", 0.0177, 0.6208, 0.8689], ["O", 0.4184, 0.7973, 0.7927], ["O", 0.8586, 0.0683, 0.9109], ["O", 0.5033, 0.1352, 0.6913], ["O", 0.1869, 0.8362, 0.6456], ["O", 0.4008, 0.5448, 0.773], ["Si", 0.3248, 0.8268, 0.6583], ["O", 0.8883, 0.9519, 0.8203], ["O", 0.1411, 0.1589, 0.915], ["O", 0.6756, 0.8205, 0.6475], ["Si", 0.564, 0.1794, 0.9413], ["O", 0.0105, 0.5326, 0.9644], ["O", 0.0595, 0.1067, 0.7663], ["O", 0.8282, 0.6272, 0.648], ["O", 0.4986, 0.0339, 0.9625], ["O", 0.9654, 0.3426, 0.9167], ["O", 0.504, 0.367, 0.6909], ["Si", 0.9376, 0.6761, 0.7577], ["O", 0.3719, 0.5601, 0.9075], ["O", 0.5083, 0.5038, 0.9644], ["O", 0.5661, 0.5944, 0.8242], ["O", 0.5762, 0.8697, 0.694], ["Si", 0.0014, 0.0969, 0.892], ["O", 0.2152, 0.0116, 0.7355], ["O", 0.1435, 0.8154, 0.964], ["Si", 0.1615, 0.1662, 0.9504], ["O", 0.128, 0.9987, 0.8368], ["O", 0.3529, 0.1717, 0.6477], ["O", 0.5246, 0.3722, 0.8522], ["Si", 0.6925, 0.3853, 0.7647], ["Si", 0.4125, 0.403, 0.776], ["O", 0.4979, 0.982, 0.7351], ["O", 0.3285, 0.2898, 0.7503], ["O", 0.0105, 0.5262, 0.6458], ["O", 0.0466, 0.1952, 0.8631], ["Si", 0.8391, 0.1909, 0.9277], ["O", 0.7424, 0.3567, 0.7974], ["O", 0.6557, 0.3178, 0.9636], ["O", 0.336, 0.9928, 0.8048], ["O", 0.856, 0.6683, 0.9634], ["O", 0.1661, 0.3182, 0.9631], ["O", 0.6738, 0.847, 0.9641], ["O", 0.838, 0.9059, 0.6981], ["Si", 0.9533, 0.8931, 0.8463], ["O", 0.3361, 0.6551, 0.9627], ["O", 0.0189, 0.9825, 0.6491], ["O", 0.3881, 0.0301, 0.8596], ["O", 0.471, 0.9683, 0.6457], ["Lu", 0.5645, 0.2219, 0.875], ["O", 0.9359, 0.2797, 0.8126], ["Si", 0.4755, 0.4967, 0.6815], ["Si", 0.0011, 0.6748, 0.9499], ["Lu", 0.5277, 0.6703, 0.9402], ["O", 0.3126, 0.8225, 0.694], ["O", 0.8286, 0.41, 0.6856], ["Si", 0.8031, 0.2921, 0.8248], ["O", 0.3151, 0.4536, 0.6938], ["O", 0.8328, 0.1713, 0.9636], ["O", 0.6379, 0.8074, 0.7635], ["O", 0.8318, 0.1939, 0.6505], ["O", 0.6002, 0.6457, 0.6951], ["O", 0.8263, 0.5089, 0.7469], ["O", 0.8306, 0.4211, 0.8495], ["Lu", 0.1602, 0.5109, 0.9292], ["Si", 0.183, 0.1428, 0.7405], ["O", 0.5803, 0.4378, 0.7765], ["Si", 0.4989, 0.2477, 0.668], ["Si", 0.3371, 0.5989, 0.8745], ["O", 0.6054, 0.2416, 0.746], ["O", 0.8584, 0.6947, 0.7881]]}, "definitions": "The barrier for holes is the channel's valence edge less the insulator's, and that for electrons is the insulator's conduction edge less the channel's. By our own rule, the glass's valence edge passes over one filled level for every 20 anions, which in oxides usually puts it 0.2 to 0.7 eV under the highest, and with nitrogen can put it further. Its conduction edge passes over up to as many empty levels that are spread over fewer than ten atoms.", "run_times": ["r²SCAN and HSE06 on the channel's crystal (8 atoms): 8 s on 16 vCPUs (Intel Xeon).", "melt, quench and vibrations of the glass with PET-MAD, 6 runs (114 atoms): 1,814 to 2,369 s each on 4 vCPUs (AMD EPYC).", "r²SCAN relaxation of the glass in the DFT code, 6 runs (114 atoms): 344 to 899 s each on 16 vCPUs (Intel Xeon).", "levels of the glass in the DFT code, once with HSE06 and twice with dielectric-dependent PBE0, 6 runs (114 atoms): 477 to 920 s each on 16 vCPUs (Intel Xeon).", "melt and quench of the insulator on the channel with PET-MAD, 10 runs (277 atoms): 853 to 2,072 s each on 16 vCPUs (AMD EPYC, Intel Xeon).", "r²SCAN relaxation of the stack in the DFT code, 10 runs (373 atoms): 200 to 571 s each on 16 vCPUs (Intel Xeon)."]}